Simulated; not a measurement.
{"series": "Ions by the loss of OSiH3 from MCl3(OSiH3), in the gas", "what_changes": "the central atom, M", "about": "These values are gathered from the members' own records, and the series may have further members that aren't given here. A pair of members is compared in the methods that have both. The methods disagree on it if two put it in opposite orders, each by more than any stated margin, and it's otherwise too close to tell if one is within that margin. Signs are counted likewise. A percentage is null where the mean size is within the margin. Agreement between methods doesn't show that they're right.", "quantities": [{"quantity": "the threshold at 0 K of dissociative attachment, with the electron on what is lost, in eV", "methods_and_checks": ["A threshold is the least energy that an electron has to bring for the parts at rest, with no barrier or resonance calculated, and a negative one means that the step gives out energy. Single points in PySCF, in a triple-zeta basis with diffuse functions (quadruple zeta for CCSD(T)), on ωB97X-D3(BJ) structures, with a shared spin–orbit shift and, unless the value is vertical, zero-point energy. A member may never have been made. Each ion has the lowest form that any start reached. Other isomers weren't searched for, and may lie lower. Thresholds of attachment aren't checked against measurements."], "members": [{"member": "e⁻ + TiCl3(OSiH3) → TiCl3 + SiH3O⁻", "note": "ωB97M-V is 0.39 eV from CCSD(T) for this value, so the main value is unsure.", "ωB97M-V": 1.33, "PBE0-D3(BJ)": 1.51, "r²SCAN-D4": 1.75, "B2GP-PLYP-D3(BJ)": 1.77, "CCSD(T)": 1.71}, {"member": "e⁻ + ZrCl3(OSiH3) → ZrCl3 + SiH3O⁻", "ωB97M-V": 2.48, "PBE0-D3(BJ)": 2.49, "r²SCAN-D4": 2.45, "B2GP-PLYP-D3(BJ)": 2.65, "CCSD(T)": 2.56}, {"member": "e⁻ + HfCl3(OSiH3) → HfCl3 + SiH3O⁻", "ωB97M-V": 2.91, "PBE0-D3(BJ)": 2.87, "r²SCAN-D4": 2.84, "B2GP-PLYP-D3(BJ)": 3.04, "CCSD(T)": 2.92}, {"member": "e⁻ + SiCl3(OSiH3) → SiCl3 + SiH3O⁻", "ωB97M-V": 2.63, "PBE0-D3(BJ)": 2.44, "r²SCAN-D4": 2.35, "B2GP-PLYP-D3(BJ)": 2.61, "CCSD(T)": 2.64}, {"member": "e⁻ + GeCl3(OSiH3) → GeCl3 + SiH3O⁻", "ωB97M-V": 1.11, "PBE0-D3(BJ)": 1.06, "r²SCAN-D4": 0.96, "B2GP-PLYP-D3(BJ)": 1.24, "CCSD(T)": 1.26}, {"member": "e⁻ + SnCl3(OSiH3) → SnCl3 + SiH3O⁻", "ωB97M-V": 0.6, "PBE0-D3(BJ)": 0.54, "r²SCAN-D4": 0.45, "B2GP-PLYP-D3(BJ)": 0.67, "CCSD(T)": 0.72}], "agreement": {"margin": 0.05, "all methods": {"on_each_member's_sign": {"agree": 6, "disagree": 0}, "on_each_pair's_order": {"agree": 14, "disagree": 1}}, "PBE0-D3(BJ) against ωB97M-V": {"on_each_member's_sign": {"agree": 6, "disagree": 0}, "on_each_pair's_order": {"agree": 14, "disagree": 0, "too_close_to_tell": 1}, "mean_difference": -0.025, "mean_absolute_difference_as_percent_of_the_mean_size": 4.8, "mean_absolute_difference_in_changes_between_members_as_percent_of_their_mean_size": 12.0}, "r²SCAN-D4 against ωB97M-V": {"on_each_member's_sign": {"agree": 6, "disagree": 0}, "on_each_pair's_order": {"agree": 14, "disagree": 1}, "mean_difference": -0.0433, "mean_absolute_difference_as_percent_of_the_mean_size": 9.9, "mean_absolute_difference_in_changes_between_members_as_percent_of_their_mean_size": 22.8}, "B2GP-PLYP-D3(BJ) against ωB97M-V": {"on_each_member's_sign": {"agree": 6, "disagree": 0}, "on_each_pair's_order": {"agree": 14, "disagree": 0, "too_close_to_tell": 1}, "mean_difference": 0.153, "mean_absolute_difference_as_percent_of_the_mean_size": 8.7, "mean_absolute_difference_in_changes_between_members_as_percent_of_their_mean_size": 15.1}, "CCSD(T) against ωB97M-V": {"on_each_member's_sign": {"agree": 6, "disagree": 0}, "on_each_pair's_order": {"agree": 15, "disagree": 0}, "mean_difference": 0.125, "mean_absolute_difference_as_percent_of_the_mean_size": 6.8, "mean_absolute_difference_in_changes_between_members_as_percent_of_their_mean_size": 13.4}}}, {"quantity": "the threshold at 0 K of dissociative ionisation, in eV", "methods_and_checks": ["A threshold is the least energy that an electron has to bring for the parts at rest, with no barrier or resonance calculated, and a negative one means that the step gives out energy. Single points in PySCF, in a triple-zeta basis with diffuse functions (quadruple zeta for CCSD(T)), on ωB97X-D3(BJ) structures, with a shared spin–orbit shift and, unless the value is vertical, zero-point energy. A member may never have been made. Each ion has the lowest form that any start reached. Other isomers weren't searched for, and may lie lower. The check that follows covers only the members that are marked as within it. On 16 measured thresholds of dissociative ionisation (of halomethanes, three hydrides and three carbonyls), ωB97M-V is off by a mean of 0.25 eV (2.1%), which passes the limit of 3% that was set beforehand, as do its trends."], "members": [{"member": "e⁻ + TiCl3(OSiH3) → TiCl3⁺ + SiH3O + 2 e⁻", "ωB97M-V": 13.67, "PBE0-D3(BJ)": 13.54, "r²SCAN-D4": 13.5, "B2GP-PLYP-D3(BJ)": 13.74, "CCSD(T)": 13.84}, {"member": "e⁻ + ZrCl3(OSiH3) → ZrCl3⁺ + SiH3O + 2 e⁻", "ωB97M-V": 13.54, "PBE0-D3(BJ)": 13.36, "r²SCAN-D4": 13.31, "B2GP-PLYP-D3(BJ)": 13.68, "CCSD(T)": 13.71}, {"member": "e⁻ + HfCl3(OSiH3) → HfCl3⁺ + SiH3O + 2 e⁻", "ωB97M-V": 13.86, "PBE0-D3(BJ)": 13.68, "r²SCAN-D4": 13.7, "B2GP-PLYP-D3(BJ)": 14.0, "CCSD(T)": 13.99}, {"member": "e⁻ + SiCl3(OSiH3) → SiCl3⁺ + SiH3O + 2 e⁻", "ωB97M-V": 13.55, "PBE0-D3(BJ)": 13.45, "r²SCAN-D4": 13.41, "B2GP-PLYP-D3(BJ)": 13.65, "CCSD(T)": 13.73}, {"member": "e⁻ + GeCl3(OSiH3) → GeCl3⁺ + SiH3O + 2 e⁻", "ωB97M-V": 12.77, "PBE0-D3(BJ)": 12.65, "r²SCAN-D4": 12.64, "B2GP-PLYP-D3(BJ)": 12.9, "CCSD(T)": 12.97}, {"member": "e⁻ + SnCl3(OSiH3) → SnCl3⁺ + SiH3O + 2 e⁻", "ωB97M-V": 12.44, "PBE0-D3(BJ)": 12.29, "r²SCAN-D4": 12.32, "B2GP-PLYP-D3(BJ)": 12.55, "CCSD(T)": 12.63}], "agreement": {"margin": 0.05, "all methods": {"on_each_member's_sign": {"agree": 6, "disagree": 0}, "on_each_pair's_order": {"agree": 14, "disagree": 0, "too_close_to_tell": 1}}, "PBE0-D3(BJ) against ωB97M-V": {"on_each_member's_sign": {"agree": 6, "disagree": 0}, "on_each_pair's_order": {"agree": 14, "disagree": 0, "too_close_to_tell": 1}, "mean_difference": -0.143, "mean_absolute_difference_as_percent_of_the_mean_size": 1.1, "mean_absolute_difference_in_changes_between_members_as_percent_of_their_mean_size": 6.1}, "r²SCAN-D4 against ωB97M-V": {"on_each_member's_sign": {"agree": 6, "disagree": 0}, "on_each_pair's_order": {"agree": 14, "disagree": 0, "too_close_to_tell": 1}, "mean_difference": -0.158, "mean_absolute_difference_as_percent_of_the_mean_size": 1.2, "mean_absolute_difference_in_changes_between_members_as_percent_of_their_mean_size": 7.0}, "B2GP-PLYP-D3(BJ) against ωB97M-V": {"on_each_member's_sign": {"agree": 6, "disagree": 0}, "on_each_pair's_order": {"agree": 14, "disagree": 0, "too_close_to_tell": 1}, "mean_difference": 0.115, "mean_absolute_difference_as_percent_of_the_mean_size": 0.9, "mean_absolute_difference_in_changes_between_members_as_percent_of_their_mean_size": 5.0}, "CCSD(T) against ωB97M-V": {"on_each_member's_sign": {"agree": 6, "disagree": 0}, "on_each_pair's_order": {"agree": 14, "disagree": 0, "too_close_to_tell": 1}, "mean_difference": 0.173, "mean_absolute_difference_as_percent_of_the_mean_size": 1.3, "mean_absolute_difference_in_changes_between_members_as_percent_of_their_mean_size": 4.3}}}, {"quantity": "the threshold at 0 K of dissociative attachment, with the electron on what remains, in eV", "methods_and_checks": ["A threshold is the least energy that an electron has to bring for the parts at rest, with no barrier or resonance calculated, and a negative one means that the step gives out energy. Single points in PySCF, in a triple-zeta basis with diffuse functions (quadruple zeta for CCSD(T)), on ωB97X-D3(BJ) structures, with a shared spin–orbit shift and, unless the value is vertical, zero-point energy. A member may never have been made. Each ion has the lowest form that any start reached. Other isomers weren't searched for, and may lie lower. Thresholds of attachment aren't checked against measurements."], "members": [{"member": "e⁻ + TiCl3(OSiH3) → TiCl3⁻ + SiH3O", "note": "ωB97M-V is 0.71 eV from CCSD(T) for this value, so the main value is unsure. CCSD(T) is unsure, since its triples move it by 0.94 eV for this value.", "ωB97M-V": 2.32, "PBE0-D3(BJ)": 2.53, "r²SCAN-D4": 2.99, "B2GP-PLYP-D3(BJ)": 2.98, "CCSD(T)": 3.02}, {"member": "e⁻ + ZrCl3(OSiH3) → ZrCl3⁻ + SiH3O", "note": "The methods disagree on the spin of ZrCl3⁻: the triplet is lower in PBE0-D3(BJ), by up to 0.02 eV. The relaxed ZrCl3⁻ is taken as the singlet in every method. In the reference determinant of B2GP-PLYP-D3(BJ), ZrCl3⁻ is a mixture of spins (⟨S²⟩ is 0.62, against 0.00 for a pure singlet), which makes B2GP-PLYP-D3(BJ) less sure.", "ωB97M-V": 4.23, "PBE0-D3(BJ)": 4.25, "r²SCAN-D4": 4.25, "B2GP-PLYP-D3(BJ)": 4.55, "CCSD(T)": 4.37}, {"member": "e⁻ + HfCl3(OSiH3) → HfCl3⁻ + SiH3O", "ωB97M-V": 4.74, "PBE0-D3(BJ)": 4.73, "r²SCAN-D4": 4.82, "B2GP-PLYP-D3(BJ)": 4.92, "CCSD(T)": 4.74}, {"member": "e⁻ + SiCl3(OSiH3) → SiCl3⁻ + SiH3O", "ωB97M-V": 2.77, "PBE0-D3(BJ)": 2.7, "r²SCAN-D4": 2.74, "B2GP-PLYP-D3(BJ)": 2.97, "CCSD(T)": 2.99}, {"member": "e⁻ + GeCl3(OSiH3) → GeCl3⁻ + SiH3O", "ωB97M-V": 0.4, "PBE0-D3(BJ)": 0.38, "r²SCAN-D4": 0.33, "B2GP-PLYP-D3(BJ)": 0.64, "CCSD(T)": 0.68}, {"member": "e⁻ + SnCl3(OSiH3) → SnCl3⁻ + SiH3O", "ωB97M-V": -0.32, "PBE0-D3(BJ)": -0.4, "r²SCAN-D4": -0.44, "B2GP-PLYP-D3(BJ)": -0.25, "CCSD(T)": -0.15}], "agreement": {"margin": 0.05, "all methods": {"on_each_member's_sign": {"agree": 6, "disagree": 0}, "on_each_pair's_order": {"agree": 14, "disagree": 1}}, "PBE0-D3(BJ) against ωB97M-V": {"on_each_member's_sign": {"agree": 6, "disagree": 0}, "on_each_pair's_order": {"agree": 15, "disagree": 0}, "mean_difference": 0.00833, "mean_absolute_difference_as_percent_of_the_mean_size": 2.8, "mean_absolute_difference_in_changes_between_members_as_percent_of_their_mean_size": 4.6}, "r²SCAN-D4 against ωB97M-V": {"on_each_member's_sign": {"agree": 6, "disagree": 0}, "on_each_pair's_order": {"agree": 14, "disagree": 1}, "mean_difference": 0.0917, "mean_absolute_difference_as_percent_of_the_mean_size": 6.7, "mean_absolute_difference_in_changes_between_members_as_percent_of_their_mean_size": 11.9}, "B2GP-PLYP-D3(BJ) against ωB97M-V": {"on_each_member's_sign": {"agree": 6, "disagree": 0}, "on_each_pair's_order": {"agree": 14, "disagree": 0, "too_close_to_tell": 1}, "mean_difference": 0.278, "mean_absolute_difference_as_percent_of_the_mean_size": 11.3, "mean_absolute_difference_in_changes_between_members_as_percent_of_their_mean_size": 9.2}, "CCSD(T) against ωB97M-V": {"on_each_member's_sign": {"agree": 6, "disagree": 0}, "on_each_pair's_order": {"agree": 14, "disagree": 0, "too_close_to_tell": 1}, "mean_difference": 0.252, "mean_absolute_difference_as_percent_of_the_mean_size": 10.2, "mean_absolute_difference_in_changes_between_members_as_percent_of_their_mean_size": 10.7}}}]}